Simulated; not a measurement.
{"formula": "La8AsP3Se4", "space_group": "R-3m", "property": "optical response and colour of a metal", "method": {"name": "r²SCAN+rVV10", "program": "dft", "known_error": "In our tests on 21 metals, its reflectance near 633 nm missed the measured one by 4 percentage points in the median, but by 19 to 28 in copper, TiN and AuAl₂, and in an earlier test by 38 in VN."}, "notes": ["The spectrum is that of independent particles, without local fields or spin–orbit coupling. The free electrons' damping isn't calculated, but taken as 0.1 eV. The transitions between bands are smeared by 0.1 eV, and their lifetimes, which would smooth peaks and dips, are left out.", "A reflectance is a flat surface's at normal incidence, and the colour is that of its mirror reflection in daylight. They and ε are means over polarisations. The film is free-standing and has that mean ε, and the sunlight is AM1.5G. The sphere is far smaller than the wavelength, and a value for a range is a mean over photon energy.", "r²SCAN+rVV10 misplaces the f levels of La, so the transitions from or to them are unreliable.", "The lowest plasmon is taken as the first energy at which ε₁ rises through zero with an ε₂ under 2, or under 5 if that zero is sharp. The strongest peak of energy loss can lie far higher."], "values": {"unscreened_plasma_energy_of_free_electrons_eV": 3.91, "least_unscreened_plasma_energy_over_polarisations_eV": 3.69, "polarisation_of_plasmon_and_onset": "none, as they are those of the mean ε", "lowest_plasmon_eV": 1.52, "interband_onset_eV": null, "width_of_clear_window_above_plasmon_eV": 0.57, "reflectance_percent": {"450 nm": 28, "550 nm": 23, "633 nm": 15, "650 nm": 13}, "permittivity_at_633_nm": {"ε1": 4.8, "ε2": 0.97}, "interband_ε2": {"0.5 eV": 7.7, "0.75 eV": 3.4, "1 eV": 1.4, "1.25 eV": 0.67, "1.5 eV": 0.43, "2 eV": 0.83, "3 eV": 4.9, "5 eV": 7.9}, "colour_CIELAB": {"L*": 54, "a*": -10, "b*": -9, "C*": 14}, "sunlight_absorbed_by_an_opaque_piece_percent": 58, "daylight_through_a_10_nm_film_percent": 72, "width_of_hyperbolic_range_eV": 0.0, "absorption_of_a_small_sphere_in_water_um2_per_um3": {"400 to 700 nm": 8.4, "700 to 1350 nm": 23}, "mean_interband_ε2_from_800_to_2500_nm": 2.3}, "structure": {"cell": {"a": 8.574, "c": 21.181}, "sites": [["La", "6c", 0, 0, 0.2553], ["La", "18h", 0.1648, 0.8352, 0.5878], ["As", "3a", 0, 0, 0], ["P", "9e", 0.5, 0, 0], ["Se", "3b", 0, 0, 0.5], ["Se", "9d", 0.5, 0, 0.5]], "relaxed_in": "r²SCAN+rVV10", "starting_structure": "a calculated one from the Alexandria database"}, "ground_state": {"method": "r²SCAN+rVV10", "program": "dft", "energy_above_hull_meV_per_atom": 1, "magnetic_order": "none"}, "notes_on_the_results": {"notes": ["The free electrons' plasma energy is 3.91 eV (4.0 across c and 3.7 along c). With the transitions between bands, the lowest plasmon lies at 1.52 eV, where the mean ε₁ rises through zero and ε₂, with the free electrons' part, is 0.86. By axis, the lowest plasmons are: 1.52 eV across c and 1.51 eV along c.", "Up to 8 eV, the mean ε₂ of the transitions between bands has local peaks of 6.1 at 2.7 eV, 9.2 at 4.6 eV and 8.7 at 7.0 eV. It is already over 1 at 0.3 eV, the lowest energy that is looked at, so no onset is given. But it falls under 1 higher up. Counting only energies below 5 eV, it stays there longest from 1.11 eV, and that stretch ends at 2.08 eV. It stays under 1 from the plasmon up to 2.08 eV, which is a clear window of 0.57 eV.", "Between 0.5 and 5 eV, a small sphere of it in water absorbs with its most prominent peak at 1.30 eV, where its cross-section for each volume is 115 μm² per μm³ and ε is −3.5 + 1.0i for the polarisation that absorbs most. The sphere's plasmon needs ε₁ near −3.5 and a small ε₂.", "From 6.81 eV to 7.05 eV, ε₁ is negative for one polarisation and positive for another. But to count as hyperbolic it has to be larger in size than ε₂ in both, and no such range is 0.05 eV wide. Within that stretch it comes nearest at 6.98 eV, where ε is −0.89 + 8.5i across c and 1.0 + 9.0i along c."]}, "run_times": {"this_property": ["r²SCAN+rVV10 single point with independent-particle optics (16 atoms, 5×5×5 k-mesh, 310 bands, k·p interpolation between the k-points): 1.9 min on 16 vCPUs (Intel Xeon)."]}}